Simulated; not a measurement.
{"formula": "TlPbCuAs2S5", "space_group": "P-1", "property": "relaxed structure and formation energy", "method": {"name": "r²SCAN", "program": "dft", "known_error": "On compounds other than oxides and halides in our tests, it missed measured formation enthalpies by 0.06 eV per atom and volumes by 1.6% on average. Its competing phases and elements may have used any of our builds. Put on one zero, their energies agreed within 0.13 meV per atom in nine of ten, but about one magnetic run in fifty ended in another state."}, "notes": ["A learned potential took the relaxation's first steps, and DFT finished it. No distortion of lower symmetry was looked for, except any that an order of spins or orbitals brings, so the crystal may be unstable against one.", "The values with spin–orbit coupling rest on a further run, with no atom moved. All the others leave it out. In our tests on four compounds of Pb, formation energies lay 0.12 eV per atom below measured enthalpies on average without the coupling, and 0.03 below with it.", "The hull is built from a list of measured and predicted phases of these elements, in the same method. Most of those were relaxed by a learned potential and then loosely by DFT, which in a few left the potential's cell as it was.", "In our tests the cohesive energies of 22 transition metals missed by 0.4 eV per atom on average, and a compound carries its elements' errors in proportion.", "Without spin–orbit coupling, which lowers free atoms of Tl, Pb, Bi and Po, the cohesive energy is too high.", "A label such as As1 counts that element's sites, in the structure's order.", "Our list of phases has no other structure of this formula, so none was compared.", "r²SCAN puts Cu's and Ag's filled d levels too high, so such a compound's gap is typically 0.6 to 1.1 eV too narrow, and can close.", "With spin–orbit coupling a gap in r²SCAN is usually too narrow, so it needn't be nearer the real one than the gap without."], "structure": {"cell": {"a": 7.885, "b": 8.117, "c": 9.158, "alpha": 66.72, "beta": 74.06, "gamma": 64.85}, "sites": [["Tl", "2i", 0.208, 0.3418, 0.3783], ["Pb", "2i", 0.2486, 0.0448, 0.9124], ["Cu", "2i", 0.3809, 0.7833, 0.3793], ["As", "2i", 0.055, 0.8676, 0.6875], ["As", "2i", 0.4108, 0.4529, 0.8598], ["S", "2i", 0.1398, 0.6862, 0.9402], ["S", "2i", 0.1347, 0.8564, 0.2577], ["S", "2i", 0.321, 0.3994, 0.677], ["S", "2i", 0.3271, 0.9177, 0.5708], ["S", "2i", 0.375, 0.2053, 0.0801]], "relaxed_in": "r²SCAN", "before_relaxation": {"source": "a calculated one from the Materials Project", "space_group": "P-1", "cell": {"a": 8.026, "b": 8.181, "c": 9.124, "alpha": 65.64, "beta": 73.65, "gamma": 64.14}, "sites": [["Tl", "2i", 0.1946, 0.3468, 0.3744], ["Pb", "2i", 0.2548, 0.0412, 0.9059], ["Cu", "2i", 0.3815, 0.75, 0.4062], ["As", "2i", 0.0469, 0.8772, 0.6869], ["As", "2i", 0.4046, 0.4597, 0.8586], ["S", "2i", 0.1331, 0.6896, 0.9449], ["S", "2i", 0.1455, 0.8452, 0.2594], ["S", "2i", 0.3175, 0.4137, 0.6678], ["S", "2i", 0.3218, 0.9192, 0.5733], ["S", "2i", 0.37, 0.205, 0.0803]]}}, "values": {"formation_energy_eV_per_atom": -0.364, "energy_above_hull_meV_per_atom": 14, "cohesive_energy_eV_per_atom": 3.29, "band_gap_eV": 1.48, "gap_is_direct": false, "least_direct_gap_eV": 1.58, "density_g_per_cm3": 5.4, "volume_Å3_per_atom": 24.17, "magnetic_order": "none", "formation_energy_with_spin_orbit_eV_per_atom": -0.324, "band_gap_with_spin_orbit_eV": 1.37, "least_direct_gap_with_spin_orbit_eV": 1.47, "dimensions_of_bonding": 3, "is_polar": false, "nearest_neighbours_Å": {"As–S": 2.23, "Cu–S": 2.23, "Pb–S": 2.8, "Tl–S": 3.03}, "neighbours": {"Tl": "4 S at 3.03 to 3.42 Å and 1 As at 3.47 Å [1 more S at 3.69 Å]", "Pb": "6 S at 2.80 to 3.27 Å [2 more S at 3.43 to 3.49 Å]", "Cu": "3 S (1 at 2.23, 1 at 2.25 and 1 at 2.27 Å) [CuS₃ trigonal plane]", "As1": "3 S (1 at 2.25, 1 at 2.27 and 1 at 2.30 Å) and 1 Tl at 3.47 Å", "As2": "3 S (1 at 2.23, 1 at 2.27 and 1 at 2.34 Å) [AsS₃ trigonal pyramid]", "S1": "2 As at 2.30 and 2.34 Å (96° apart) and 2 Pb at 3.22 and 3.27 Å", "S2": "1 Cu at 2.25 Å, 1 As at 2.27 Å (Cu–S–As 99°) and 1 Pb at 2.99 Å", "S3": "1 Cu at 2.23 Å, 1 As at 2.23 Å (Cu–S–As 89°), 1 Pb at 3.01 Å and 1 Tl at 3.35 Å", "S4": "1 As at 2.25 Å, 1 Cu at 2.27 Å (As–S–Cu 95°) and 2 Tl at 3.03 and 3.42 Å", "S5": "1 As at 2.27 Å, 2 Pb at 2.80 and 2.93 Å and 1 Tl at 3.10 Å"}, "shortest_distances_of_other_pairs_Å": {"Pb–Cu": 3.72, "Tl–Tl": 3.96, "Tl–Cu": 3.98}, "lowest_mixture_of_other_formulas": [{"formula": "TlAsS2", "space_group": "P2_1/c", "share_of_atoms": 0.4, "formation_energy_eV_per_atom": -0.332, "structure_is_from": "the Materials Project"}, {"formula": "Cu9As4S12", "space_group": "R3", "share_of_atoms": 0.278, "formation_energy_eV_per_atom": -0.323, "structure_is_by_analogy": true}, {"formula": "Pb9As4S15", "space_group": "R3m", "share_of_atoms": 0.156, "formation_energy_eV_per_atom": -0.497, "structure_is_from": "the Materials Project"}, {"formula": "PbS", "space_group": "Fm-3m", "share_of_atoms": 0.1, "formation_energy_eV_per_atom": -0.666, "structure_is_from": "the Materials Project"}, {"formula": "As4S4", "space_group": "P2_1/c", "share_of_atoms": 0.067, "formation_energy_eV_per_atom": -0.169, "structure_is_from": "the Materials Project"}], "energy_above_that_mixture_meV_per_atom": 14}, "measured": ["Measured: density 5.71 g/cm³ (wallisite, calculated from X-ray cell).", "Measured: density 5.71 g/cm³ (wallisite)."], "notes_on_the_results": {"notes": ["Through its 4 S, Tl shares edges with 1 Tl and 1 Cu, and corners with 3 Pb, 1 Cu and 4 As. Through its 6 S, Pb shares edges with 2 Pb and 2 As, and corners with 3 Tl, 2 Cu and 4 As. Through its 3 S, Cu shares an edge with 1 Tl, and corners with 1 Tl, 2 Pb and 3 As. Through its 3 S, As1 shares an edge with 1 Pb, and corners with 2 Tl, 1 Pb, 2 Cu and 1 As (As–S–As 96°). Through its 3 S, As2 shares an edge with 1 Pb, and corners with 2 Tl, 3 Pb, 1 Cu and 1 As (As–S–As 96°).", "The formation energy is relative to hcp Tl, fcc Pb, fcc Cu, black As (not its usual form) and orthorhombic S₈.", "No moments survive from a start with parallel spins.", "The band gap is indirect, from the zone-boundary point k = (0.5, 0.5, 0.5) to a point near k = (0.38, 0.09, −0.17). The least direct gap lies at a point near k = (0.37, 0.09, −0.15). Here k is in the reciprocal axes of the conventional cell."]}, "run_times": {"relaxation_and_ground_state": ["The learned potential PET-MAD, first guess at the structure, which DFT may not use (20 atoms): 11 s on 4 vCPUs (Intel Xeon).", "r²SCAN single point (20 atoms, 3×3×3 k-mesh, spin-polarised): 40 s on 4 vCPUs (Intel Xeon Platinum 8259CL).", "r²SCAN relaxation, 2 runs (20 atoms): 16 s (3×3×3 k-mesh, 10 steps) and 18 s (80 k-points, 2 steps) on 16 vCPUs.", "r²SCAN single point with band energies, 3 runs (20 atoms, 3×3×3 k-mesh): from 22 s (bands at 53 k-points) to 44 s (bands at 30 k-points) on 16 vCPUs (Intel Xeon), summing to 98 s.", "r²SCAN single point (20 atoms, 12 k-points): 20 s on 4 vCPUs (Intel Xeon).", "r²SCAN+SOC single point with band energies, 2 runs (20 atoms, 12 k-points): 24 s (bands at 14 k-points) and 25 s (with a search for the band edges over many further k-points) on 16 vCPUs (Intel Xeon).", "Together these used 53 vCPU-minutes."]}}